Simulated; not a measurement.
{"formula": "Zr3Pd4Bi4", "space_group": "I-42m", "property": "band gap under pressure", "method": {"name": "r²SCAN, from cells of slightly less and more volume with the shape and atoms relaxed, at 0 K", "program": "dft", "known_error": "In our tests of r²SCAN on nine mostly stiff crystals without moments, the gap's dE/d ln V was on average 1.0 eV from the measured one and its dE/dP 7 meV per GPa, though a soft crystal's error per GPa can be many times that."}, "notes": ["The slopes leave out spin–orbit coupling, which can change them.", "The remaining notes are on the crystal's structure and ground state.", "Without spin–orbit coupling, the gap in r²SCAN of a compound of Pb, Bi or Po can be far wider than the real one, as it is in PbTe and Bi₂Te₃."], "structure": {"cell": {"a": 6.483, "c": 12.716}, "sites": [["Zr", "2a", 0, 0, 0], ["Zr", "4d", 0, 0.5, 0.25], ["Pd", "8i", 0.234, 0.234, 0.1298], ["Bi", "4c", 0, 0.5, 0], ["Bi", "4e", 0, 0, 0.2675]], "relaxed_in": "r²SCAN", "starting_structure": "a calculated one from the Open Quantum Materials Database"}, "values": {"gap_slope_with_pressure_meV_per_GPa": 17.3, "gap_slope_with_log_volume_eV": -1.72, "least_direct_gap_slope_with_log_volume_eV": -1.78, "hydrostatic_bulk_modulus_GPa": 99.8}, "ground_state": {"method": "r²SCAN", "program": "dft", "energy_above_hull_meV_per_atom": 0, "band_gap_eV": 0.46, "band_gap_with_spin_orbit_eV": 0.45, "magnetic_order": "none"}, "notes_on_the_results": {"notes": ["With 2% less and more volume (steps of 0.02 in ln V), and the shape and atoms relaxed, the pressure changes by +2.10 and −1.90 GPa, which is a bulk modulus of 99.8 GPa. Each 1% of volume changes a by 0.33% and c by 0.34%.", "The r²SCAN gap changes by +34 meV when squeezed and by −35 meV when stretched, so dE/d ln V is −1.72 eV and dE/dP is 17.3 meV per GPa.", "The least direct gap changes by +35 meV when squeezed and by −37 meV when stretched, so its dE/d ln V is −1.78 eV and its dE/dP is 17.9 meV per GPa."]}, "run_times": {"this_property": ["r²SCAN relaxation in a fixed cell, 5 runs (11 atoms, 147 k-points): from 10 s (1 step) to 29 s (4 steps) on 16 vCPUs (AMD EPYC), summing to 85 s.", "r²SCAN single point with band energies, 3 runs (11 atoms): from 32 s (75 k-points, bands at 34 k-points) to 36 s (5×5×5 k-mesh, bands at 33 k-points) on 4 vCPUs (AMD EPYC), summing to 1.7 min.", "Together these used 30 vCPU-minutes."]}}